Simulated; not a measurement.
{"formula": "Mn4Te3Se", "space_group": "P-6m2", "property": "band gap", "method": {"name": "HSE06, without phonons or spin–orbit coupling, but for the values that name the coupling", "program": "dft", "known_error": "In our tests on eight chalcogenides of divalent manganese, HSE06 missed the measured gap by 0.3 eV on average, and was about 1 eV too narrow in the one oxide."}, "notes": ["That is with the moments along c, and is only an estimate, since a magnet's band edges may be other states in the two methods.", "The remaining notes are on the crystal's structure and ground state.", "r²SCAN can choose the wrong magnetic order, or give one to a crystal that really has none."], "values": {"band_gap_eV": 1.47, "gap_type": "indirect", "valence_top_at": "Γ", "conduction_bottom_at": "L", "least_direct_gap_eV": 1.87, "least_direct_gap_at": "Γ", "band_gap_with_spin_orbit_eV": 1.22}, "structure": {"cell": {"a": 4.05, "c": 13.105}, "sites": [["Mn", "2g", 0, 0, 0.1281], ["Mn", "2g", 0, 0, 0.3849], ["Te", "1c", "1/3", "2/3", 0], ["Te", "2i", "2/3", "1/3", 0.2563], ["Se", "1d", "1/3", "2/3", 0.5]], "relaxed_in": "r²SCAN", "starting_structure": "a calculated one from the Materials Project"}, "ground_state": {"method": "r²SCAN", "program": "dft", "energy_above_hull_meV_per_atom": 62, "band_gap_eV": 0.77, "band_gap_with_spin_orbit_eV": 0.52, "magnetic_order": "antiferromagnetic"}, "notes_on_the_results": {"notes": ["The gap with spin–orbit coupling is HSE06's, less the 0.25 eV that the coupling takes from the gap in r²SCAN on this structure."]}, "run_times": {"this_property": ["HSE06 single point with band energies (8 atoms, 50 k-points, bands at 6 k-points, spin-polarised): 58 s on 16 vCPUs (AMD EPYC)."]}}